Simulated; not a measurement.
{"formula": "NiCuH", "space_group": "P4/mmm", "property": "band gap", "method": {"name": "HSE06, without phonons or spin–orbit coupling", "program": "dft", "known_error": "In our tests HSE06 closed several narrow gaps, of up to 0.3 eV, and an optical one of 0.75 eV. A zero can also be false where the real crystal has a lower symmetry."}, "structure": {"cell": {"a": 2.525, "c": 3.771}, "sites": [["Ni", "1a", 0, 0, 0], ["Cu", "1d", 0.5, 0.5, 0.5], ["H", "1c", 0.5, 0.5, 0]], "relaxed_in": "r²SCAN", "starting_structure": "a calculated one, made by putting other elements into a structure from the Materials Project or the Crystallography Open Database and relaxing it with the learned potential PET-OMat"}, "values": {"band_gap_eV": 0.0}, "ground_state": {"method": "r²SCAN", "program": "dft", "energy_above_hull_meV_per_atom": 8, "band_gap_eV": 0.0, "magnetic_order": "none"}, "run_times": {"this_property": ["HSE06 single point with band energies (3 atoms, 576 k-points, bands at 4 k-points): 4 s on 16 vCPUs (AMD EPYC).", "HSE06 single point (3 atoms, 576 k-points): 5 s on 16 vCPUs (Intel Xeon).", "Together these used 2.4 vCPU-minutes."]}}